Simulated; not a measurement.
{"step": "IrCl2* → IrCl* + Cl*", "face": "Ir(111)", "about": "Part of a network of reactions for the thermal atomic layer deposition of Ir on itself. In rev-vdW-DF2's tests of this slab with Cl, CO and an adatom, a finer k-mesh than the energies' moved an energy of adsorption by up to 0.02 eV (1.0%), a wider cell (where the site was the same) by 0.05 eV (2.3%), and more held layers by 0.06 eV (2.9%), where the percentages are of those energies' mean size.", "method": "Plane-wave PAW DFT in our DFT code. rev-vdW-DF2 made the structures and vibrations, from starts that learned potentials proposed, and r²SCAN+rVV10, optB88-vdW and RPBE are single points on those structures. optB88-vdW is close kin to rev-vdW-DF2, so their agreement shows little, and RPBE has no dispersion, so it binds large fragments too weakly. A star marks what is adsorbed. Each fragment is alone in its cell on a clean face, where a film that grows is crowded and rough. Energies are electronic, with no zero-point energy unless they say so. The slab is Ir96, with its lowest 64 atoms held, in a cell of 1.03 nm² by 27.5 Å, with a dipole correction. Its k-mesh is 2×2 shifted for structures and 3×3 shifted for energies, which are extrapolated from a Gaussian smearing of 0.2 eV. Each energy had a search for lower electronic states. rev-vdW-DF2's also tested for a magnet, and the other methods have spin only where it found one. Wavenumbers are with the slab held still, so by the reduced mass the stretch of a bond to one of its atoms is too low, by up to about half where that atom is much the lighter. Reactants and products are each at their lowest found, and apart, from runs that aren't among those timed here. Atoms count as bonded within 1.22 times the sum of their covalent radii plus 0.1 Å, and hollows of different stacking aren't told apart.", "search": "The learned potential PET-MAD began 18 scans and 40 guesses with the bonds half made, and refined the lowest, which it also tried at 24 other places. Another learned potential climbed from 32 copies of the lowest tops. DFT tried 2 of the lowest paths, and a lower one may exist. Moves between sites and conformers are taken to be faster than the step. One calculator jumped between all these structures, which is the likely cause of any warning on its trajectory's energy.", "known_errors": ["Against 15 barriers of small molecules on Ru, Rh, Ir and NiAl, derived from measurements (three are those of functionals that match molecular beams, one of them RPBE), the mean absolute error was 0.41 eV (46% of the mean size) in rev-vdW-DF2, 0.50 (55%) in r²SCAN+rVV10, 0.35 (39%) in optB88-vdW and 0.16 (18%) in RPBE. On average rev-vdW-DF2 put the 7 from the gas 0.56 eV (77%) too low, the 5 splittings on the surface 0.29 eV (31%) too low and the 3 recombinations 0.28 eV (22%) too high. In rev-vdW-DF2, 29 differences between them of over 0.2 eV (0.87 on average) were 58% off, and 86% had the right sign. So rev-vdW-DF2 missed our pass mark (0.2 eV and 25%, with differences under 50% off and 85% right in sign). RPBE met it. Trends between faces are barely tested. No measured case had a halogen, a precursor or a large ligand, or was on Mo or a silicide.", "In all 26 whole reactions that were checked against tabulated enthalpies (of metal halides, carbonyls and RuO₄), all four methods put the way from the gaseous precursor to the film too far uphill, by a mean 1.6 to 1.9 eV a molecule (47% to 57% of the mean size). Their spread doesn't show this error, and how it's shared among the steps is unknown.", "A random 162 steps were searched again on PET-MAD alone, about three times as hard and from another seed. In rev-vdW-DF2 its top was over 0.1 eV lower (about 14% of a typical barrier) in 24, and that much higher in 11. Only 10 of the lower ones were converged saddles that lead to the products, and those were at most 0.5 eV lower.", "As a test of the program alone, VASP made r²SCAN+rVV10 single points on the same structures for 1099 steps of smaller fragments without spin. Its barriers differed from our DFT code's by a mean 0.004 eV (0.6% of their mean size), and by at most 0.03."], "outcome": "The top is a saddle that was converged on DFT's forces, with a negative curvature along its mode. DFT relaxations from its two sides gave the structures before and after it. Those could stop at 0.05 eV/Å, so either may be a shelf and no true minimum.", "reaction_energy_eV": {"rev-vdW-DF2": -0.23, "r²SCAN+rVV10": -0.29, "optB88-vdW": -0.16, "RPBE": -0.17, "range": "0.13 eV, 61% of their mean size (0.13 eV without RPBE)", "signs": "agree"}, "in_rev-vdW-DF2": {"apart": {"IrCl2*": "Ir to 3 Ir; Cl to 1 Ir", "IrCl*": "Ir to 3 Ir", "Cl*": "Cl to 3 Ir"}, "along_the_path": {"before": {"eV_against_the_top_on_the_structures_mesh": -0.02, "parting_Ir1–Cl2_Å": 2.7, "bonded": "Ir to 3 Ir; Cl to 1 Ir"}, "top": {"eV_against_the_top_on_the_structures_mesh": 0.0, "parting_Ir1–Cl2_Å": 3.67, "bonded": "Ir to 3 Ir; Cl to 1 Ir"}, "after": {"eV_against_the_top_on_the_structures_mesh": -0.27, "parting_Ir1–Cl2_Å": 4.73, "bonded": "Ir to 3 Ir; Cl to 3 Ir"}}, "at_the_top": {"bonds_to_the_slab_Å": {"Ir1–Ir(s)": [2.46, 2.46, 2.48], "Cl2–Ir(s)": [2.33]}, "own_bonds_Å": {"Ir1–Cl3": 2.2}, "bader_charge_e": -0.45, "bader_charges_e": {"Ir1": 0.26, "Cl2": -0.37, "Cl3": -0.34}, "work_function_eV": {"clean": 5.75, "with_it": 6.01}, "d_band_centre_of_the_bonded_atoms_when_clean_eV": -2.13, "largest_move_of_a_slab_atom_Å": 0.15, "wavenumbers_cm-1": "36i 32 43 50 97 100 150 283 387", "structure_Å": "Ir1 0.00 0.00 1.95; Cl2 -3.08 -1.95 2.32; Cl3 0.07 0.04 4.15; Ir(s) 0.03 -1.66 0.11; Ir(s) -1.43 0.82 0.12; Ir(s) 1.43 0.79 0.10; Ir(s) -2.76 -1.61 0.04"}}, "notes_on_the_results": {"doubts": ["IrCl2* is 0.15 eV higher in rev-vdW-DF2 in the lowest pose found with no bond past the usual limit."]}, "run_times": ["a search for a fragment's poses with the learned potential PET-MAD (99 atoms): 537 s on 16 vCPUs (AMD EPYC).", "a search for a step's saddles with the learned potential PET-MAD (99 atoms): 1,120 s on 16 vCPUs (AMD EPYC).", "rev-vdW-DF2 search for a saddle and its ends in our DFT code, with the learned potential PET-MAD choosing the steps, 3 runs (99 atoms): 300 to 1,369 s each on 16 vCPUs (AMD EPYC).", "rev-vdW-DF2 relaxation of a slab in our DFT code (96 atoms): 58 s on 16 vCPUs (AMD EPYC).", "rev-vdW-DF2 single point on a slab in our DFT code, with a search for lower electronic states, 3 runs (96 to 99 atoms): 30 to 661 s each on 16 vCPUs (AMD EPYC).", "r²SCAN+rVV10 single point on a slab in our DFT code, with a search for lower electronic states, 2 runs (96 to 99 atoms): 206 to 317 s each on 16 vCPUs (AMD EPYC).", "optB88-vdW single point on a slab in our DFT code, with a search for lower electronic states, 2 runs (96 to 99 atoms): 52 to 117 s each on 16 vCPUs (AMD EPYC).", "RPBE single point on a slab in our DFT code, with a search for lower electronic states, 2 runs (96 to 99 atoms): 39 to 75 s each on 16 vCPUs (AMD EPYC).", "searches for saddles and their ends with a learned potential, and not DFT (99 atoms): 11 s on one shared H100.", "rev-vdW-DF2 force constants of an adsorbate by finite differences in our DFT code (99 atoms): 575 s on 16 vCPUs (AMD EPYC)."]}